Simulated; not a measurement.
{"material": "amorphous Al₀.₇Zr₀.₃O₁.₂N₀.₃ on Ge", "family": "amorphous insulators on silicon, germanium and other cubic channels", "design": {"channel": "Ge", "host": "Al", "guest": "Zr", "share": 0.3, "nitrogen": 0.2}, "what": "one periodic stack of amorphous Al₀.₇Zr₀.₃O₁.₂N₀.₃ and Ge(001), with two interfaces", "formula": "Al40Zr17Ge88N20O80", "method": "A stack is periodic, with two abrupt interfaces on Ge(001), and has no native oxide, interlayer, hydrogen or fixed charge. The insulator has just enough extra anions to take the electrons of the faces' cut bonds. The insulator was melted and quenched between the faces by the learned potential PET-MAD, with every mass set to 25 u, under restraints that keep the channel whole, its back bonds free of anions, the anions apart and the film unpolarised. Then r²SCAN relaxed it for up to about eight steps at one k-point, with the channel's inner planes held, and lined up the two sides by the potentials at their atoms. The insulator's edges are medians over 6 cells of the glass alone, which PET-MAD quenched and r²SCAN relaxed. They are from PBE0 with 1/ε∞ of exact exchange, in one snapshot of PET-MAD's zero-point and 300 K vibrations. The channel's edges are HSE06's at r²SCAN's lattice, with the valence edge raised as spin–orbit coupling raises r²SCAN's. The code is our DFT code, but for the channel's lattice and spin–orbit shift and the glass's ε∞, which are VASP's.", "check_against_measurements": {"summary": "This method failed its check, against internal photoemission from one group on 12 channels and photoemission from seven groups on silicon. Between channels, a change in the insulator's conduction edge over the channel's valence edge was 0.68 eV off (root mean square), where 0.5 was allowed and predicting no change gives 0.70. A change of insulator was 0.69 eV off for electrons, against 0.64, and 0.87 for holes, against 0.92. Without silica, both were about twice as far off as predicting no change. Against internal photoemission, the conduction edges of insulators other than silica lay 0.5 eV too low on silicon, on average, and 0.5 eV too high on germanium. Barriers for holes were 0.7 eV too high on average, and Al₂O₃'s and HfO₂'s on silicon 0.9 to 2.3 eV too high. Nine of the alloy channels weren't compared, SiGe among them. The channel's gap, which the barrier for electrons subtracts, is unchecked, as are the density, the permittivity and the bonds.", "properties": {}}, "caveats": ["The potential feels no long-range field, and it sets where the ions near the interface end up, and so the interface's dipole. Melting eight pairs again in r²SCAN moved their mean barriers by up to 0.7 eV, and the standard errors leave that out.", "A stack has a gap if r²SCAN gives it over 0.3 eV at its one k-point. The others are averaged in, and the mean is unsound if they are the majority.", "By our own rule, a cell is partly crystallised if its cations' strongest Bragg peak is over half a perfect crystal's. Glassy ones have 0.15 to 0.4 of it, and some lie between.", "The hybrid's gaps of these glasses can miss those of real films by about 2 eV either way. Silica's is 9.9 eV against a measured 8.9 (Afanas'ev and Stesmans, 2000)."], "against_photoemission": "This very pair wasn't compared. In the check's Al₂O₃ on Ge, the insulator's conduction edge over the channel's valence edge is 0.58 eV above one group's measured value, and the barrier for holes is 0.48 eV above what follows from that group's gap of the insulator. Nitrogen moves the valence edge, and this design may miss by another amount.", "this_stack": {"electron_barrier_ev": 2.307, "hole_barrier_ev": 2.255, "r2scan_gap_at_one_k_point_ev": 0.033}, "mean_of_all_stacks": {"electron_barrier_ev": 2.016, "hole_barrier_ev": 2.547, "percent_with_a_gap": 70.0}, "partly_crystallised": false, "strongest_bragg_peak_of_the_cations": 0.132, "mean_atom_of_the_channel_faces": {"bonds_to_insulator_anions": 1.938, "bonds_to_insulator_cations": 0.188, "bonds_along_the_face": 0.0, "share_with_under_four_bonds": 0.062}, "largest_force_left_ev_angstrom": 0.103, "quench_ps": 14.1, "structure_from_learned_potential": {"lattice_angstrom": [[11.361, 0.0, 0.0], [0.0, 11.361, 0.0], [0.0, 0.0, 31.785]], "sites_fractional": [["Ge", 0.033, 0.0129, 0.4484], ["Ge", 0.2535, 0.229, 0.4408], ["Ge", 0.9904, 0.4864, 0.4576], ["Ge", 0.2929, 0.7611, 0.4358], ["Ge", 0.4864, 0.9765, 0.4435], ["Ge", 0.7697, 0.2824, 0.448], ["Ge", 0.53, 0.5097, 0.4402], ["Ge", 0.7301, 0.7234, 0.458], ["Ge", 0.1288, 0.3839, 0.407], ["Ge", 0.3862, 0.1166, 0.3964], ["Ge", 0.1342, 0.8729, 0.4011], ["Ge", 0.3973, 0.6207, 0.3942], ["Ge", 0.6438, 0.379, 0.3965], ["Ge", 0.8809, 0.1275, 0.4083], ["Ge", 0.6375, 0.8666, 0.4058], ["Ge", 0.8797, 0.6248, 0.4096], ["Ge", 0.0035, 0.2528, 0.3607], ["Ge", 0.2507, 0.999, 0.3552], ["Ge", 0.9981, 0.7498, 0.3605], ["Ge", 0.2522, 0.5006, 0.358], ["Ge", 0.5066, 0.2549, 0.3567], ["Ge", 0.7553, 0.0021, 0.3614], ["Ge", 0.5127, 0.7582, 0.3552], ["Ge", 0.7624, 0.5112, 0.3566], ["Ge", 0.125, 0.125, 0.3128], ["Ge", 0.375, 0.375, 0.3128], ["Ge", 0.125, 0.625, 0.3128], ["Ge", 0.375, 0.875, 0.3128], ["Ge", 0.625, 0.125, 0.3128], ["Ge", 0.875, 0.375, 0.3128], ["Ge", 0.625, 0.625, 0.3128], ["Ge", 0.875, 0.875, 0.3128], ["Ge", 0.0, 0.0, 0.2681], ["Ge", 0.25, 0.25, 0.2681], ["Ge", 0.0, 0.5, 0.2681], ["Ge", 0.25, 0.75, 0.2681], ["Ge", 0.5, 0.0, 0.2681], ["Ge", 0.75, 0.25, 0.2681], ["Ge", 0.5, 0.5, 0.2681], ["Ge", 0.75, 0.75, 0.2681], ["Ge", 0.125, 0.375, 0.2234], ["Ge", 0.375, 0.125, 0.2234], ["Ge", 0.125, 0.875, 0.2234], ["Ge", 0.375, 0.625, 0.2234], ["Ge", 0.625, 0.375, 0.2234], ["Ge", 0.875, 0.125, 0.2234], ["Ge", 0.625, 0.875, 0.2234], ["Ge", 0.875, 0.625, 0.2234], ["Ge", 0.0, 0.25, 0.1787], ["Ge", 0.25, 0.0, 0.1787], ["Ge", 0.0, 0.75, 0.1787], ["Ge", 0.25, 0.5, 0.1787], ["Ge", 0.5, 0.25, 0.1787], ["Ge", 0.75, 0.0, 0.1787], ["Ge", 0.5, 0.75, 0.1787], ["Ge", 0.75, 0.5, 0.1787], ["Ge", 0.125, 0.125, 0.134], ["Ge", 0.375, 0.375, 0.134], ["Ge", 0.125, 0.625, 0.134], ["Ge", 0.375, 0.875, 0.134], ["Ge", 0.625, 0.125, 0.134], ["Ge", 0.875, 0.375, 0.134], ["Ge", 0.625, 0.625, 0.134], ["Ge", 0.875, 0.875, 0.134], ["Ge", 0.0037, 0.0019, 0.0866], ["Ge", 0.2443, 0.2542, 0.0866], ["Ge", 0.9932, 0.5037, 0.0858], ["Ge", 0.2429, 0.7617, 0.091], ["Ge", 0.5035, 0.9979, 0.09], ["Ge", 0.7503, 0.254, 0.0878], ["Ge", 0.4921, 0.5059, 0.0904], ["Ge", 0.7558, 0.7491, 0.0878], ["Ge", 0.1096, 0.373, 0.0398], ["Ge", 0.3769, 0.1202, 0.0462], ["Ge", 0.1421, 0.8874, 0.0396], ["Ge", 0.3699, 0.6415, 0.0499], ["Ge", 0.6165, 0.3849, 0.046], ["Ge", 0.8947, 0.1436, 0.0432], ["Ge", 0.6319, 0.8755, 0.0453], ["Ge", 0.8796, 0.6402, 0.0356], ["Ge", 0.0159, 0.2365, 0.9827], ["Ge", 0.3198, 0.9691, 0.9925], ["Ge", 0.0364, 0.7606, 0.9881], ["Ge", 0.222, 0.5377, 0.0081], ["Ge", 0.5159, 0.2309, 0.0034], ["Ge", 0.7431, 0.0307, 0.0056], ["Ge", 0.5013, 0.7518, 0.0018], ["Ge", 0.7007, 0.5424, 0.0004], ["O", 0.9022, 0.3317, 0.9634], ["Al", 0.8103, 0.7647, 0.5611], ["O", 0.7333, 0.5131, 0.635], ["O", 0.0674, 0.1894, 0.7007], ["Al", 0.1712, 0.3056, 0.7138], ["Al", 0.4167, 0.8991, 0.9101], ["O", 0.9612, 0.5987, 0.6764], ["O", 0.6124, 0.6209, 0.4699], ["O", 0.1328, 0.638, 0.978], ["Zr", 0.8972, 0.9826, 0.6244], ["N", 0.018, 0.849, 0.9414], ["Zr", 0.2516, 0.6944, 0.85], ["O", 0.4548, 0.3709, 0.5644], ["N", 0.5242, 0.2294, 0.7684], ["O", 0.3226, 0.8424, 0.7063], ["Al", 0.5795, 0.0139, 0.54], ["N", 0.6358, 0.1384, 0.9873], ["Al", 0.0233, 0.3272, 0.7904], ["Al", 0.2026, 0.069, 0.5953], ["Al", 0.7904, 0.3499, 0.9284], ["O", 0.5434, 0.2392, 0.6416], ["Al", 0.648, 0.0969, 0.9319], ["N", 0.1618, 0.4719, 0.7], ["N", 0.6465, 0.6054, 0.8741], ["Zr", 0.6666, 0.1382, 0.6091], ["O", 0.1607, 0.9872, 0.7309], ["Al", 0.565, 0.7042, 0.8417], ["O", 0.0989, 0.0134, 0.89], ["O", 0.1511, 0.2528, 0.7673], ["O", 0.9924, 0.9334, 0.4923], ["Al", 0.4213, 0.9207, 0.8251], ["Al", 0.5711, 0.5492, 0.7127], ["O", 0.7888, 0.8048, 0.7466], ["O", 0.8905, 0.1677, 0.6144], ["O", 0.3156, 0.8306, 0.7988], ["O", 0.2125, 0.5388, 0.8711], ["Al", 0.8133, 0.106, 0.7715], ["Al", 0.0941, 0.1381, 0.8525], ["N", 0.3501, 0.403, 0.8171], ["O", 0.367, 0.0448, 0.775], ["O", 0.9279, 0.2129, 0.7732], ["O", 0.473, 0.4713, 0.9048], ["O", 0.8973, 0.6379, 0.5747], ["O", 0.8757, 0.9149, 0.8512], ["Al", 0.3264, 0.4666, 0.6949], ["Zr", 0.9223, 0.9769, 0.9061], ["N", 0.1908, 0.9888, 0.5447], ["O", 0.5489, 0.0514, 0.487], ["N", 0.0206, 0.7648, 0.7573], ["Al", 0.5248, 0.069, 0.7612], ["O", 0.2478, 0.1794, 0.8444], ["Al", 0.4807, 0.467, 0.8487], ["O", 0.5408, 0.1546, 0.5604], ["O", 0.4197, 0.7147, 0.5452], ["N", 0.4259, 0.8619, 0.9704], ["O", 0.5522, 0.9496, 0.7964], ["O", 0.7162, 0.571, 0.7323], ["O", 0.0777, 0.3191, 0.8421], ["Zr", 0.2792, 0.3815, 0.5956], ["Al", 0.5796, 0.6985, 0.617], ["O", 0.7166, 0.0144, 0.5662], ["O", 0.5541, 0.0044, 0.633], ["Zr", 0.0134, 0.8739, 0.812], ["O", 0.449, 0.9396, 0.5581], ["Al", 0.5934, 0.5607, 0.9238], ["Zr", 0.0056, 0.7139, 0.6246], ["O", 0.294, 0.0386, 0.9439], ["Al", 0.059, 0.8879, 0.5395], ["O", 0.3339, 0.2101, 0.4913], ["N", 0.3836, 0.4352, 0.6416], ["N", 0.5905, 0.641, 0.9743], ["O", 0.3521, 0.991, 0.8666], ["Zr", 0.167, 0.9116, 0.6707], ["O", 0.6311, 0.7359, 0.7927], ["O", 0.5064, 0.0817, 0.7057], ["Zr", 0.4951, 0.2615, 0.703], ["O", 0.2397, 0.204, 0.5696], ["O", 0.4409, 0.6101, 0.8253], ["Al", 0.2879, 0.9207, 0.7544], ["Al", 0.0207, 0.2171, 0.6486], ["Al", 0.6165, 0.9891, 0.6842], ["O", 0.4823, 0.2153, 0.8516], ["Al", 0.0622, 0.4576, 0.6533], ["O", 0.9895, 0.4575, 0.7648], ["O", 0.822, 0.3861, 0.8734], ["N", 0.9723, 0.8699, 0.6692], ["O", 0.5231, 0.0325, 0.9122], ["Al", 0.7425, 0.5036, 0.8464], ["O", 0.7369, 0.1807, 0.8172], ["O", 0.7062, 0.3124, 0.5944], ["O", 0.2721, 0.6715, 0.4816], ["O", 0.3287, 0.4797, 0.9753], ["O", 0.2957, 0.9922, 0.6299], ["O", 0.272, 0.5158, 0.5497], ["O", 0.2761, 0.3175, 0.9039], ["Al", 0.3583, 0.5406, 0.7826], ["Zr", 0.5079, 0.2662, 0.512], ["N", 0.3313, 0.3058, 0.7198], ["N", 0.3695, 0.8818, 0.4645], ["O", 0.4529, 0.263, 0.9524], ["O", 0.7229, 0.2158, 0.9067], ["Zr", 0.8184, 0.4867, 0.6843], ["O", 0.94, 0.1482, 0.874], ["O", 0.6994, 0.7748, 0.5986], ["O", 0.2853, 0.7994, 0.9044], ["Al", 0.9784, 0.5132, 0.5589], ["O", 0.7755, 0.0028, 0.9463], ["Al", 0.177, 0.6146, 0.52], ["O", 0.4874, 0.8199, 0.8647], ["Zr", 0.3704, 0.1487, 0.8952], ["O", 0.0793, 0.0616, 0.63], ["Al", 0.455, 0.7633, 0.689], ["O", 0.5705, 0.8571, 0.7118], ["O", 0.6707, 0.2642, 0.4896], ["O", 0.0807, 0.5378, 0.6047], ["O", 0.6081, 0.4074, 0.6918], ["O", 0.8805, 0.3772, 0.4678], ["O", 0.217, 0.6042, 0.786], ["N", 0.9424, 0.8609, 0.5796], ["O", 0.7687, 0.7724, 0.5078], ["O", 0.8243, 0.581, 0.8106], ["N", 0.9258, 0.3601, 0.6569], ["O", 0.9368, 0.3709, 0.5627], ["Al", 0.7612, 0.6655, 0.7732], ["Zr", 0.5731, 0.4167, 0.6227], ["Al", 0.5963, 0.2569, 0.8174], ["Al", 0.8574, 0.3238, 0.604], ["O", 0.0783, 0.0473, 0.8061], ["O", 0.1666, 0.7653, 0.6376], ["Al", 0.2168, 0.3886, 0.8581], ["O", 0.5573, 0.5692, 0.5855], ["O", 0.6179, 0.4081, 0.8281], ["O", 0.1394, 0.1327, 0.4694], ["Al", 0.145, 0.8663, 0.9027], ["Al", 0.4338, 0.9342, 0.6138], ["Zr", 0.3205, 0.8407, 0.5264], ["Al", 0.9239, 0.8585, 0.7251], ["Zr", 0.3379, 0.2368, 0.7906], ["O", 0.9226, 0.0038, 0.7494], ["O", 0.7525, 0.0317, 0.6602], ["Zr", 0.0812, 0.5944, 0.7469], ["O", 0.1435, 0.3158, 0.635], ["O", 0.5605, 0.6486, 0.6706], ["N", 0.0441, 0.5398, 0.5063], ["Zr", 0.448, 0.5455, 0.5355], ["N", 0.4187, 0.5636, 0.7298], ["O", 0.1512, 0.7581, 0.5413], ["O", 0.691, 0.031, 0.7473], ["Al", 0.2217, 0.1307, 0.5196], ["Al", 0.6493, 0.8695, 0.7619], ["N", 0.4677, 0.4323, 0.4837], ["Al", 0.3738, 0.3905, 0.9366], ["O", 0.7007, 0.4618, 0.9484], ["Al", 0.8178, 0.2301, 0.8614], ["Al", 0.056, 0.1051, 0.7523], ["N", 0.1017, 0.7844, 0.8536], ["O", 0.4522, 0.7914, 0.6324]]}, "structure_after_r2scan": {"lattice_angstrom": [[11.361, 0.0, 0.0], [0.0, 11.361, 0.0], [0.0, 0.0, 31.785]], "sites_fractional": [["Ge", 0.0192, 0.0091, 0.4481], ["Ge", 0.24, 0.2233, 0.4413], ["Ge", 0.9766, 0.4817, 0.4579], ["Ge", 0.2776, 0.7652, 0.434], ["Ge", 0.4734, 0.9753, 0.4443], ["Ge", 0.7547, 0.2801, 0.4487], ["Ge", 0.5194, 0.5084, 0.4415], ["Ge", 0.7236, 0.72, 0.458], ["Ge", 0.1205, 0.3821, 0.408], ["Ge", 0.3791, 0.1177, 0.3974], ["Ge", 0.1235, 0.8762, 0.3992], ["Ge", 0.3877, 0.6212, 0.3957], ["Ge", 0.6331, 0.379, 0.3969], ["Ge", 0.8705, 0.1268, 0.4087], ["Ge", 0.6293, 0.8672, 0.4075], ["Ge", 0.874, 0.6235, 0.4095], ["Ge", 0.9992, 0.2497, 0.361], ["Ge", 0.2481, 0.9983, 0.3548], ["Ge", 0.9935, 0.7468, 0.3592], ["Ge", 0.2479, 0.4975, 0.3582], ["Ge", 0.502, 0.2523, 0.3564], ["Ge", 0.7499, 0.9988, 0.3611], ["Ge", 0.509, 0.7545, 0.3563], ["Ge", 0.7577, 0.5081, 0.357], ["Ge", 0.125, 0.125, 0.3128], ["Ge", 0.375, 0.375, 0.3128], ["Ge", 0.125, 0.625, 0.3128], ["Ge", 0.375, 0.875, 0.3128], ["Ge", 0.625, 0.125, 0.3128], ["Ge", 0.875, 0.375, 0.3128], ["Ge", 0.625, 0.625, 0.3128], ["Ge", 0.875, 0.875, 0.3128], ["Ge", 0.0, 0.0, 0.2681], ["Ge", 0.25, 0.25, 0.2681], ["Ge", 0.0, 0.5, 0.2681], ["Ge", 0.25, 0.75, 0.2681], ["Ge", 0.5, 0.0, 0.2681], ["Ge", 0.75, 0.25, 0.2681], ["Ge", 0.5, 0.5, 0.2681], ["Ge", 0.75, 0.75, 0.2681], ["Ge", 0.125, 0.375, 0.2234], ["Ge", 0.375, 0.125, 0.2234], ["Ge", 0.125, 0.875, 0.2234], ["Ge", 0.375, 0.625, 0.2234], ["Ge", 0.625, 0.375, 0.2234], ["Ge", 0.875, 0.125, 0.2234], ["Ge", 0.625, 0.875, 0.2234], ["Ge", 0.875, 0.625, 0.2234], ["Ge", 0.0, 0.25, 0.1787], ["Ge", 0.25, 0.0, 0.1787], ["Ge", 0.0, 0.75, 0.1787], ["Ge", 0.25, 0.5, 0.1787], ["Ge", 0.5, 0.25, 0.1787], ["Ge", 0.75, 0.0, 0.1787], ["Ge", 0.5, 0.75, 0.1787], ["Ge", 0.75, 0.5, 0.1787], ["Ge", 0.125, 0.125, 0.134], ["Ge", 0.375, 0.375, 0.134], ["Ge", 0.125, 0.625, 0.134], ["Ge", 0.375, 0.875, 0.134], ["Ge", 0.625, 0.125, 0.134], ["Ge", 0.875, 0.375, 0.134], ["Ge", 0.625, 0.625, 0.134], ["Ge", 0.875, 0.875, 0.134], ["Ge", 0.0037, 0.0005, 0.0872], ["Ge", 0.2426, 0.2528, 0.0875], ["Ge", 0.9912, 0.5029, 0.0868], ["Ge", 0.2432, 0.7604, 0.0917], ["Ge", 0.5023, 0.9972, 0.0905], ["Ge", 0.7496, 0.2521, 0.0881], ["Ge", 0.4933, 0.5036, 0.0912], ["Ge", 0.7551, 0.7471, 0.0885], ["Ge", 0.1028, 0.366, 0.0417], ["Ge", 0.3703, 0.1141, 0.047], ["Ge", 0.1348, 0.8787, 0.04], ["Ge", 0.3665, 0.6344, 0.0511], ["Ge", 0.612, 0.3771, 0.0463], ["Ge", 0.8919, 0.139, 0.0435], ["Ge", 0.6267, 0.8695, 0.0462], ["Ge", 0.873, 0.6325, 0.036], ["Ge", 0.0084, 0.234, 0.9838], ["Ge", 0.3106, 0.9591, 0.9945], ["Ge", 0.0267, 0.7472, 0.9906], ["Ge", 0.2177, 0.5292, 0.0106], ["Ge", 0.5094, 0.2229, 0.0051], ["Ge", 0.7375, 0.0237, 0.0073], ["Ge", 0.4965, 0.7436, 0.0036], ["Ge", 0.6935, 0.5325, 0.0011], ["O", 0.8925, 0.3236, 0.9636], ["Al", 0.7988, 0.75, 0.5625], ["O", 0.6902, 0.5356, 0.6347], ["O", 0.0293, 0.1701, 0.7029], ["Al", 0.1423, 0.2833, 0.7112], ["Al", 0.4025, 0.8853, 0.9115], ["O", 0.937, 0.5845, 0.674], ["O", 0.6077, 0.6175, 0.4681], ["O", 0.1277, 0.6283, 0.9806], ["Zr", 0.8698, 0.9716, 0.6233], ["N", 0.0041, 0.8325, 0.9434], ["Zr", 0.2403, 0.6763, 0.8529], ["O", 0.4286, 0.3649, 0.5655], ["N", 0.4985, 0.2175, 0.772], ["O", 0.304, 0.8336, 0.706], ["Al", 0.5625, 0.0119, 0.5412], ["N", 0.627, 0.1278, 0.9895], ["Al", 0.006, 0.3071, 0.7942], ["Al", 0.1794, 0.0649, 0.5961], ["Al", 0.7792, 0.3386, 0.929], ["O", 0.5151, 0.2323, 0.6435], ["Al", 0.6349, 0.0839, 0.9341], ["N", 0.1339, 0.4567, 0.704], ["N", 0.6403, 0.5987, 0.8763], ["Zr", 0.642, 0.1348, 0.6125], ["O", 0.1387, 0.9725, 0.7318], ["Al", 0.5477, 0.6835, 0.8426], ["O", 0.0834, 0.9947, 0.892], ["O", 0.1268, 0.233, 0.7671], ["O", 0.9791, 0.926, 0.4913], ["Al", 0.4035, 0.9019, 0.8261], ["Al", 0.5461, 0.5345, 0.7152], ["O", 0.7659, 0.7907, 0.7467], ["O", 0.8661, 0.1581, 0.6145], ["O", 0.2975, 0.8157, 0.7989], ["O", 0.1979, 0.5218, 0.8742], ["Al", 0.7923, 0.0893, 0.7745], ["Al", 0.079, 0.1182, 0.8548], ["N", 0.3266, 0.3793, 0.8204], ["O", 0.3461, 0.0306, 0.7754], ["O", 0.9073, 0.1947, 0.7778], ["O", 0.4621, 0.4578, 0.9069], ["O", 0.8883, 0.6245, 0.578], ["O", 0.8612, 0.8908, 0.8534], ["Al", 0.2979, 0.4447, 0.6976], ["Zr", 0.9058, 0.9581, 0.9076], ["N", 0.1709, 0.9876, 0.545], ["O", 0.5323, 0.05, 0.4886], ["N", 0.9995, 0.7478, 0.7588], ["Al", 0.5043, 0.0576, 0.7629], ["O", 0.2332, 0.1599, 0.8465], ["Al", 0.4597, 0.4377, 0.8514], ["O", 0.5242, 0.152, 0.5619], ["O", 0.4036, 0.711, 0.5376], ["N", 0.4153, 0.8502, 0.9723], ["O", 0.5327, 0.9363, 0.7976], ["O", 0.6953, 0.5574, 0.7319], ["O", 0.0632, 0.2959, 0.8455], ["Zr", 0.2388, 0.3833, 0.5978], ["Al", 0.5793, 0.6778, 0.6225], ["O", 0.6967, 0.0091, 0.5696], ["O", 0.5313, 0.0008, 0.6352], ["Zr", 0.9991, 0.8545, 0.8141], ["O", 0.4312, 0.9365, 0.5581], ["Al", 0.5833, 0.5496, 0.9248], ["Zr", 0.9856, 0.7095, 0.6276], ["O", 0.2836, 0.0262, 0.9456], ["Al", 0.0418, 0.883, 0.5397], ["O", 0.3152, 0.2095, 0.493], ["N", 0.3505, 0.4274, 0.6425], ["N", 0.5819, 0.6298, 0.9761], ["O", 0.3423, 0.9774, 0.8678], ["Zr", 0.1445, 0.9067, 0.6709], ["O", 0.6059, 0.7196, 0.7921], ["O", 0.4877, 0.0778, 0.7077], ["Zr", 0.4726, 0.2562, 0.7064], ["O", 0.208, 0.2044, 0.5709], ["O", 0.4253, 0.5843, 0.8285], ["Al", 0.2675, 0.9065, 0.755], ["Al", 0.9886, 0.2041, 0.6509], ["Al", 0.5976, 0.9866, 0.6864], ["O", 0.476, 0.2138, 0.8596], ["Al", 0.0338, 0.4476, 0.6571], ["O", 0.9772, 0.4429, 0.7737], ["O", 0.8067, 0.3704, 0.8734], ["N", 0.9475, 0.8585, 0.6696], ["O", 0.5113, 0.0155, 0.9148], ["Al", 0.7267, 0.491, 0.8474], ["O", 0.7156, 0.1633, 0.8196], ["O", 0.6821, 0.3112, 0.5982], ["O", 0.2391, 0.6778, 0.4781], ["O", 0.3214, 0.4649, 0.9779], ["O", 0.2744, 0.983, 0.6292], ["O", 0.2484, 0.5153, 0.5485], ["O", 0.2639, 0.3022, 0.9069], ["Al", 0.34, 0.5144, 0.7866], ["Zr", 0.4908, 0.2629, 0.513], ["N", 0.3024, 0.2792, 0.7184], ["N", 0.3523, 0.8842, 0.4639], ["O", 0.4431, 0.2496, 0.9546], ["O", 0.7117, 0.2025, 0.9095], ["Zr", 0.7832, 0.4829, 0.6801], ["O", 0.9223, 0.1274, 0.8751], ["O", 0.6937, 0.7635, 0.6024], ["O", 0.2703, 0.7865, 0.9073], ["Al", 0.9667, 0.5, 0.56], ["O", 0.7633, 0.9893, 0.9486], ["Al", 0.157, 0.6161, 0.5187], ["O", 0.466, 0.7982, 0.8652], ["Zr", 0.3587, 0.1347, 0.8974], ["O", 0.0552, 0.0499, 0.6305], ["Al", 0.4374, 0.77, 0.686], ["O", 0.5506, 0.8535, 0.712], ["O", 0.6548, 0.2593, 0.4902], ["O", 0.0747, 0.5058, 0.6059], ["O", 0.5914, 0.4, 0.6893], ["O", 0.8637, 0.3768, 0.468], ["O", 0.2042, 0.5888, 0.7894], ["N", 0.9256, 0.8519, 0.5796], ["O", 0.7608, 0.7593, 0.5092], ["O", 0.8034, 0.5676, 0.81], ["N", 0.8942, 0.3524, 0.6562], ["O", 0.9134, 0.3614, 0.5617], ["Al", 0.7388, 0.6518, 0.7731], ["Zr", 0.5365, 0.4084, 0.6225], ["Al", 0.5778, 0.244, 0.82], ["Al", 0.835, 0.3122, 0.6027], ["O", 0.0617, 0.0291, 0.8079], ["O", 0.1468, 0.7558, 0.6404], ["Al", 0.1997, 0.3702, 0.8616], ["O", 0.5233, 0.5663, 0.588], ["O", 0.601, 0.396, 0.8295], ["O", 0.1251, 0.1281, 0.4691], ["Al", 0.1289, 0.848, 0.9048], ["Al", 0.4158, 0.9278, 0.6135], ["Zr", 0.3027, 0.8406, 0.5252], ["Al", 0.9032, 0.843, 0.7268], ["Zr", 0.3087, 0.2182, 0.7901], ["O", 0.9007, 0.9865, 0.7525], ["O", 0.7315, 0.028, 0.6619], ["Zr", 0.0646, 0.5762, 0.7527], ["O", 0.1187, 0.298, 0.6435], ["O", 0.5254, 0.6423, 0.6764], ["N", 0.0263, 0.5345, 0.5074], ["Zr", 0.4229, 0.5401, 0.5368], ["N", 0.4012, 0.5132, 0.7349], ["O", 0.1369, 0.7561, 0.5429], ["O", 0.6703, 0.0206, 0.7485], ["Al", 0.2008, 0.1302, 0.5205], ["Al", 0.6277, 0.8561, 0.7625], ["N", 0.4578, 0.4308, 0.4854], ["Al", 0.3637, 0.3764, 0.9387], ["O", 0.6907, 0.4507, 0.9496], ["Al", 0.8015, 0.2131, 0.8629], ["Al", 0.0314, 0.088, 0.7547], ["N", 0.0896, 0.7654, 0.8554], ["O", 0.4441, 0.7856, 0.6305]]}, "definitions": "The barrier for holes is the channel's valence edge less the insulator's, and that for electrons is the insulator's conduction edge less the channel's. By our own rule, the glass's valence edge passes over one filled level for every 20 anions, which in oxides usually puts it 0.2 to 0.7 eV under the highest, and with nitrogen can put it further. Its conduction edge passes over up to as many empty levels that are spread over fewer than ten atoms.", "run_times": ["r²SCAN and HSE06 on the channel's crystal in our DFT code (8 atoms): 44 s on 16 vCPUs (Intel Xeon).", "melt, quench and vibrations of the glass with PET-MAD, 6 runs (115 atoms): 2,243 to 3,361 s each on 4 vCPUs (AMD EPYC).", "r²SCAN relaxation of the glass in our DFT code, 6 runs (115 atoms): 124 to 427 s each on 16 vCPUs (AMD EPYC).", "levels of the glass in our DFT code, once with HSE06 and twice with dielectric-dependent PBE0, 6 runs (115 atoms): 169 to 324 s each on 16 vCPUs (AMD EPYC, Intel Xeon).", "melt and quench of the insulator on the channel with PET-MAD, 10 runs (245 atoms): 569 to 1,751 s each on 16 vCPUs (AMD EPYC, Intel Xeon).", "r²SCAN relaxation of the stack in our DFT code, 10 runs (245 atoms): 228 to 1,145 s each on 16 vCPUs (AMD EPYC, Intel Xeon)."]}